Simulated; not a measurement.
{"step": "TiCp2(NH)* + H* → TiCp(NH)* + CpH*", "abbreviations": {"CpH": "cyclopentadiene, C5H6", "Cp": "cyclopentadienyl, C5H5"}, "face": "TiN(100)", "about": "Part of a network of reactions for the thermal atomic layer deposition of TiN on itself. The slab was cut from the crystal at rev-vdW-DF2's lattice (a = 4.230 Å), and is 6.4 Å thick, with its lowest 50% of atoms held and N and Ti outermost. In rev-vdW-DF2 it had the lowest surface energy of 6 endings with the film's own formula, of 6 low-index faces that aren't polar, each in its smallest cell. In rev-vdW-DF2's tests of this slab with Cl, CO and an adatom, a finer k-mesh than the energies' moved an energy of adsorption by up to 0.03 eV (1.4%), a wider cell (where the site was the same) by 0.010 eV (0.5%), and more held layers by 0.12 eV (6.2%), where the percentages are of those energies' mean size. Its low work function can bring the program's warning of density in the vacuum, but 7.5 Å more vacuum moved the energies of NH₃, NH₂ and Br by under 0.001 eV (0.1% of their binding). Vibrations are taken on a rigid slab, so by the reduced mass the stretch of a bond to one of its N, other than H's, can be a quarter or more too low.", "method": "Plane-wave PAW DFT in our DFT code. rev-vdW-DF2 made the structures and vibrations, from starts that learned potentials proposed, and r²SCAN+rVV10, optB88-vdW and RPBE are single points on those structures. optB88-vdW is close kin to rev-vdW-DF2, so their agreement shows little, and RPBE has no dispersion, so it binds large fragments too weakly. A star marks what is adsorbed. Each fragment is alone in its cell on a clean face, where a film that grows is crowded and rough. Energies are electronic, with no zero-point energy unless they say so. The slab is Ti60N60, with its lowest 60 atoms held, in a cell of 1.34 nm² by 25 Å, with a dipole correction. Its k-mesh is 2×2 shifted for structures and 2×2 shifted for energies, which are extrapolated from a Gaussian smearing of 0.2 eV. Each energy had a search for lower electronic states. rev-vdW-DF2's also tested for a magnet, and the other methods have spin only where it found one. Wavenumbers are with the slab held still, so by the reduced mass the stretch of a bond to one of its atoms is too low, by up to about half where that atom is much the lighter. Reactants and products are each at their lowest found, and apart, from runs that aren't among those timed here. Atoms count as bonded within 1.22 times the sum of their covalent radii plus 0.1 Å, and hollows of different stacking aren't told apart.", "search": "The learned potential PET-MAD began 64 scans, and refined the lowest, which it also tried at 24 other places. Another learned potential climbed from 32 copies of the lowest tops. DFT tried 2 of the lowest paths, and a lower one may exist. Moves between sites and conformers are taken to be faster than the step. One calculator jumped between all these structures, which is the likely cause of any warning on its trajectory's energy.", "known_errors": ["Against 15 barriers of small molecules on Ru, Rh, Ir and NiAl, derived from measurements (three are those of functionals that match molecular beams, one of them RPBE), the mean absolute error was 0.41 eV (46% of the mean size) in rev-vdW-DF2, 0.50 (55%) in r²SCAN+rVV10, 0.35 (39%) in optB88-vdW and 0.16 (18%) in RPBE. On average rev-vdW-DF2 put the 7 from the gas 0.56 eV (77%) too low, the 5 splittings on the surface 0.29 eV (31%) too low and the 3 recombinations 0.28 eV (22%) too high. In rev-vdW-DF2, 29 differences between them of over 0.2 eV (0.87 on average) were 58% off, and 86% had the right sign. So rev-vdW-DF2 missed our pass mark (0.2 eV and 25%, with differences under 50% off and 85% right in sign). RPBE met it. Trends between faces are barely tested. No measured case had a halogen, a precursor or a large ligand, or was on Mo or a silicide.", "In all 26 whole reactions that were checked against tabulated enthalpies (of metal halides, carbonyls and RuO₄), all four methods put the way from the gaseous precursor to the film too far uphill, by a mean 1.6 to 1.9 eV a molecule (47% to 57% of the mean size). Their spread doesn't show this error, and how it's shared among the steps is unknown.", "A random 162 steps were searched again on PET-MAD alone, about three times as hard and from another seed. In rev-vdW-DF2 its top was over 0.1 eV lower (about 14% of a typical barrier) in 24, and that much higher in 11. Only 10 of the lower ones were converged saddles that lead to the products, and those were at most 0.5 eV lower.", "As a test of the program alone, VASP made r²SCAN+rVV10 single points on the same structures for 1099 steps of smaller fragments without spin. Its barriers differed from our DFT code's by a mean 0.004 eV (0.6% of their mean size), and by at most 0.03."], "outcome": "On the lowest proposed path DFT couldn't converge this step's saddle, so the barrier is only an estimate, which may be too high or too low. The top is no stationary point: DFT relaxed it with its reacting coordinates held where PET-MAD's path was highest, and with springs on any other bond within the adsorbate that was about to part. ", "reaction_energy_eV": {"rev-vdW-DF2": 0.49, "r²SCAN+rVV10": 0.61, "optB88-vdW": 0.52, "RPBE": 0.0, "range": "0.61 eV, 151% of their mean size (0.12 eV without RPBE)", "signs": "too near zero to tell"}, "in_rev-vdW-DF2": {"apart": {"TiCp2(NH)*": "Ti to 1 N and 4 Ti; C to 1 Ti; N to 1 Ti", "H*": "H to 1 Ti", "TiCp(NH)*": "Ti to 1 N and 4 Ti; N to 1 Ti", "CpH*": "no bond to the slab"}, "at_the_top": {"bonds_to_the_slab_Å": {"Ti1–N(s)": [1.99], "Ti1–Ti(s)": [2.82, 3.05, 3.1, 3.16], "N22–Ti(s)": [2.04]}, "own_bonds_Å": {"Ti1–C2": 2.41, "Ti1–C4": 2.39, "C2–C4": 1.42, "Ti1–C6": 2.38, "C4–C6": 1.43, "Ti1–C8": 2.38, "C6–C8": 1.43, "Ti1–C10": 2.4, "C2–C10": 1.42, "C8–C10": 1.42, "C12–C14": 1.36, "C14–C16": 1.46, "C16–C18": 1.35, "C12–C20": 1.5, "C18–C20": 1.5, "Ti1–N22": 1.85}, "bader_charge_e": -0.17, "bader_charges_e": {"Ti1": 1.47, "C2": -0.13, "C4": -0.16, "C6": -0.22, "C8": -0.16, "C10": -0.13, "C12": -0.13, "C14": -0.05, "C16": -0.02, "C18": -0.05, "C20": 0.01, "N22": -1.31}, "work_function_eV": {"clean": 3.18, "with_it": 3.2}, "d_band_centre_of_the_bonded_atoms_when_clean_eV": 0.79, "moment_of_the_cell_μB": 1.08, "largest_move_of_a_slab_atom_Å": 0.24, "wavenumbers_cm-1": "25 49 61 65 76 89 96 110 121 132 141 194 195 284 295 315 360 429 479 514 592 599 605 663 680 696 754 762 782 793 799 823 828 863 864 869 899 915 926 953 993 1001 1008 1041 1059 1071 1072 1102 1113 1219 1240 1275 1330 1344 1354 1362 1413 1420 1474 1564 2935 3001 3045 3089 3121 3129 3134 3138 3143 3154 3157 3421", "structure_Å": "Ti1 0.00 0.00 2.04; C2 -0.41 0.48 4.36; H3 0.42 0.57 5.05; C4 -0.99 1.52 3.59; H5 -0.71 2.57 3.60; C6 -2.04 0.95 2.81; H7 -2.76 1.51 2.22; C8 -2.09 -0.45 3.10; H9 -2.79 -1.16 2.67; C10 -1.08 -0.73 4.05; H11 -0.84 -1.71 4.46; C12 4.19 3.01 2.73; H13 4.96 3.62 2.26; C14 4.21 1.66 2.92; H15 4.98 0.98 2.56; C16 3.07 1.27 3.75; H17 2.85 0.25 4.04; C18 2.39 2.38 4.10; H19 1.50 2.43 4.73; C20 3.02 3.58 3.47; H21 3.33 4.33 4.23; N22 1.54 -1.01 2.10; H23 2.15 -1.60 2.69; H24 2.32 4.10 2.81; Ti(s) -1.96 1.23 -0.11; Ti(s) 1.03 1.99 -0.10; Ti(s) -1.22 -1.77 -0.12; Ti(s) 1.76 -1.00 0.08; N(s) -0.10 0.11 0.06"}}, "notes": ["Whatever has over nine atoms other than H is in a wider cell than the rest. Each energy is taken against its own cell's clean slab."], "run_times": ["a search for a fragment's poses with the learned potential PET-MAD (143 atoms): 1,376 s on 16 vCPUs (AMD EPYC).", "a search for a step's saddles with the learned potential PET-MAD (144 atoms): 8,269 s on 16 vCPUs (AMD EPYC).", "rev-vdW-DF2 search for a saddle and its ends in our DFT code, with the learned potential PET-MAD choosing the steps, 2 runs (144 atoms): 849 to 35,693 s each on 16 vCPUs (AMD EPYC, Intel Xeon).", "rev-vdW-DF2 relaxation of a slab in our DFT code (120 atoms): 53 s on 16 vCPUs (AMD EPYC).", "rev-vdW-DF2 single point on a slab in our DFT code, with a search for lower electronic states, 3 runs (120 to 144 atoms): 85 to 949 s each on 16 vCPUs (AMD EPYC, Intel Xeon).", "r²SCAN+rVV10 single point on a slab in our DFT code, with a search for lower electronic states, 2 runs (120 to 144 atoms): 297 to 1,623 s each on 16 vCPUs (Intel Xeon).", "optB88-vdW single point on a slab in our DFT code, with a search for lower electronic states, 2 runs (120 to 144 atoms): 63 to 334 s each on 16 vCPUs (AMD EPYC).", "RPBE single point on a slab in our DFT code, with a search for lower electronic states, 2 runs (120 to 144 atoms): 45 to 355 s each on 16 vCPUs (AMD EPYC, Intel Xeon).", "searches for saddles and their ends with a learned potential, and not DFT (144 atoms): 41 s on one shared H100.", "rev-vdW-DF2 force constants of an adsorbate by finite differences in our DFT code, 4 runs (144 atoms): 1,394 to 2,569 s each on 16 vCPUs (AMD EPYC, Intel Xeon)."]}